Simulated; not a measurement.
{"formula": "SnO2", "space_group": "Pbcn", "property": "band gap", "method": {"name": "HSE06, without phonons or spin–orbit coupling, but for the values that name the coupling", "program": "dft", "known_error": "In our tests on 31 oxides and halides of Zn, Cd, Ga, In, Ge, Sn or Sb, HSE06's gap was nearly always narrower than the measured one, by 0.55 eV on average."}, "notes": ["The change that spin–orbit coupling makes to the gap is from HSE06 made self-consistent with it.", "The remaining notes are on the crystal's structure and ground state.", "A real form can lie above another if it is made at high pressure or temperature. DFT can also misrank two forms, as r²SCAN puts rutile above anatase, and hcp Co above bcc."], "structure": {"cell": {"a": 4.721, "b": 5.758, "c": 15.903}, "sites": [["Sn", "4c", 0, 0.0297, 0.25], ["Sn", "8d", 0.0028, 0.3476, 0.084], ["O", "8d", 0.2082, 0.3745, 0.5294], ["O", "8d", 0.2128, 0.0719, 0.3622], ["O", "8d", 0.2271, 0.3035, 0.1949]], "relaxed_in": "r²SCAN", "starting_structure": "a calculated one from the Materials Project"}, "values": {"band_gap_eV": 3.02, "gap_type": "direct", "valence_top_at": "Γ", "conduction_bottom_at": "Γ", "least_direct_gap_eV": 3.02, "band_gap_with_spin_orbit_eV": 3.02, "least_direct_gap_with_spin_orbit_eV": 3.02}, "measured": ["Measured on SnO2 (P42/mnm): band gap 3.6 eV (n-type).", "Measured on SnO2 (P42/mnm): band gap 3.6 eV (300 K, optical).", "Measured on SnO2 (P42/mnm): band gap 3.5 eV (n-type electrode).", "Measured on SnO2 (phase not stated): band gap 3.6 eV (macroscopic bulk).", "Measured on SnO2 (rutile, P42/mnm): band gap 3.6 eV (direct, low temperature)."], "ground_state": {"method": "r²SCAN", "program": "dft", "energy_above_hull_meV_per_atom": 11, "band_gap_eV": 1.95, "band_gap_with_spin_orbit_eV": 1.95, "magnetic_order": "none"}, "notes_on_the_results": {"notes": ["The remaining notes are on the crystal's structure and ground state.", "The crystal lies 11 meV per atom above another structure of this formula, one from the Materials Project in space group P4_2/mnm."]}, "run_times": {"this_property": ["HSE06 single point, 2 runs (36 atoms): 19 s (12 k-points) and 30 s (30 k-points) on 16 vCPUs (AMD EPYC).", "HSE06+SOC single point (36 atoms, 12 k-points): 71 s on 32 vCPUs (AMD EPYC).", "Together these used 51 vCPU-minutes."]}}